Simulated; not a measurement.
{"formula": "Eu(TeO3)Cl", "space_group": "Pnma", "property": "magnetic ordering temperature, exchange couplings and magnons", "method": {"name": "r²SCAN+U (U = 5.4 eV on Eu) linear response, with a classical Monte Carlo", "program": "The DFT code and UppASD 6.0.2", "known_error": "Our tests had too few crystals with such spins to give its error."}, "notes": ["These values belong to the calculated collinear order, which may well not be the real one, and another order would have others.", "The spins are turned slightly, with all the electrons free to relax, and the energy is mapped on E = −Σ J e·e over pairs of unit vectors, so a positive J favours parallel spins.", "The response is on a k-mesh of 24 points, with 492 empty bands and a smearing of 0.05 eV.", "The Curie–Weiss temperature is much rougher than an ordering temperature, and can have the wrong sign where couplings compete.", "With the same couplings, quantum spins S would have mean-field and Curie–Weiss temperatures (S + 1)/S times as large as these classical ones.", "The model leaves out the spins' dipolar energy, which matters where they order at a few kelvin.", "With a U the couplings and magnons may still be too strong. Classical spins order too low, which can hide that in the temperature.", "The values leave out spin–orbit coupling.", "The remaining notes are on the crystal's structure and ground state.", "r²SCAN puts Eu's filled 4f levels too high, which narrows the gap of a compound of divalent Eu or closes it, and its volume can be 5% too small. It also binds trivalent Eu too weakly, by about 0.6 eV for each Eu atom beyond its usual error, in our test against measurement.", "Beside the open 4f shell of trivalent Ce, Eu or Yb, the gap in r²SCAN usually opens at the 4f levels, and was 4 to 8 times too narrow in our tests on five oxides.", "r²SCAN can choose the wrong magnetic order, or give one to a crystal that really has none."], "caution": "Some of these results are doubtful; see the notes after them.", "structure": {"cell": {"a": 7.424, "b": 7.143, "c": 9.216}, "sites": [["Eu", "4c", 0.0992, 0.25, 0.0389], ["Te", "4c", 0.1873, 0.25, 0.6316], ["Cl", "4c", 0.4414, 0.25, 0.184], ["O", "4c", 0.2451, 0.25, 0.8272], ["O", "8d", 0.1463, 0.5688, 0.0679]], "relaxed_in": "r²SCAN", "starting_structure": "a guess, made by putting other elements into another crystal's structure, and relaxing or resizing it with learned potentials"}, "values": {"curie_temperature_K": null}, "ground_state": {"method": "r²SCAN", "program": "dft", "energy_above_hull_meV_per_atom": 0, "magnetic_order": "ferromagnetic", "kind_of_order_is_decided_in_this_method": false}, "notes_on_the_results": {"notes": ["None of the figures below is given as a value, since its Eu has the moment of the trivalent ion, whose real orbital moment cancels its spin, so that the real crystal may lack the model's spins on Eu.", "In this calculation it is an insulator. Its spins are Eu 5.99 μB, with what they induce around them.", "The chief couplings in meV, each with the first atom's number of such neighbours: Eu–Eu −0.23 (2 at 3.93 Å), −0.14 (2 at 5.38 Å), 0.00 (4 at 6.25 Å), +0.02 (2 at 6.49 Å), −0.04 (2 at 7.14 Å).", "All of one atom's couplings add up to: Eu −0.77 meV. The model fades them out between 7 and 14 Å, and each sum is of the faded ones, though the chief couplings are given whole.", "Cooled in UppASD, the model ends in another collinear order, 0.72 meV per spin below this order. In that state the Eu–Eu pairs at 3.93 Å that are parallel in this order have a mean cosine of −1.00, and the Eu–Eu pairs at 5.38 Å that are parallel in this order have a mean cosine of −1.00.", "In a classical Monte Carlo (UppASD) the cooled state orders at 1.4 K, against 2.6 K in mean field. That state isn't the collinear order that was calculated. Couplings from small turns may not hold so far from the calculated order, so they suggest only that turning some spins would lower it. The Curie–Weiss temperature is −3.0 K for these classical spins.", "In our tests this response put near neighbours' couplings up to about 4 meV too far in favour of the order that it started from. With couplings as weak as these, that can decide whether the order is stable, and raise its temperature and its magnons' energies and speeds.", "The remaining notes are on the crystal's structure and ground state.", "Its Eu has a moment of about 6 μB, which marks it as trivalent, or nearly so. The real trivalent ion has no moment in its ground state, since its orbital moment, which is left out here, cancels its spin. r²SCAN also puts its one empty majority-spin 4f level at or just above the Fermi level, which closes any real gap or makes it far too narrow.", "The magnetic order is undecided, since an order that lay near or below parallel spins in rougher runs has no final run on this structure.", "A distortion to a lower symmetry strains the crystal by up to 0.5% and shifts atoms by up to 0.04 Å, which is averaged out in the structure that is given."]}, "run_times": {"this_property": ["r²SCAN+U single point (48 atoms, 18 k-points, spin-polarised, light settings): 35 s on 16 vCPUs (Intel Xeon).", "r²SCAN+U single point with exchange couplings (48 atoms, 24 k-points, spin-polarised): 18 min on 32 vCPUs (AMD EPYC).", "UppASD, classical Heisenberg Monte Carlo temperature scan with the model's ground state (8 spins and 400 couplings per cell, supercells of some thousands of spins): 43 s on 16 vCPUs (AMD EPYC).", "Together these used 9.7 vCPU-hours."]}}